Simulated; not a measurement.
{"formula": "LaMg4Ag2", "space_group": "Cmmm", "property": "electric field gradients and quadrupole couplings", "method": {"name": "r²SCAN", "program": "dft", "known_error": "In our tests on 74 crystals, 83 quadrupole couplings of various elements lay typically 10% from the measured ones, and within 25% four times in five, though small ones can be far off."}, "notes": ["The gradients are for atoms at rest. Vzz is the tensor's principal value of largest size. A coupling is the size of eQVzz/h, for the isotope's tabulated quadrupole moment Q (Stone, IAEA, INDC(NDS)-0833, 2021). A site's number counts its element's sites in the structure's order."], "caution": "Some of these results are doubtful; see the notes after them.", "values": {"sites": {"La": {"Vzz_1e21_V_per_m2": 5.05, "asymmetry": 0.13, "Vzz_axis": "along b", "isotope": "139La", "quadrupole_coupling_size_MHz": 25.1, "highest_NQR_line_MHz": 5.38}, "Mg1": {"Vzz_1e21_V_per_m2": 0.64, "asymmetry": 0.43, "isotope": "25Mg", "quadrupole_coupling_size_MHz": 3.06, "highest_NQR_line_MHz": 0.887}, "Mg2": {"Vzz_1e21_V_per_m2": 0.54, "asymmetry": 0.03, "isotope": "25Mg", "quadrupole_coupling_size_MHz": 2.62, "highest_NQR_line_MHz": 0.786}, "Ag": {"Vzz_1e21_V_per_m2": -3.73, "asymmetry": 0.11}}}, "structure": {"cell": {"a": 4.406, "b": 17.083, "c": 4.39}, "sites": [["La", "2a", 0, 0, 0], ["Mg", "4i", 0, 0.3188, 0], ["Mg", "4j", 0, 0.1805, 0.5], ["Ag", "4j", 0, 0.4197, 0.5]], "relaxed_in": "r²SCAN", "starting_structure": "a calculated one from the Alexandria database"}, "ground_state": {"method": "r²SCAN", "program": "dft", "energy_above_hull_meV_per_atom": 36, "magnetic_order": "none"}, "notes_on_the_results": {"notes": ["At Mg1, Mg2 and Ag, a coarser mesh of k-points may change the gradient by up to a quarter, or by 0.04 × 10²¹ V/m² where it is small.", "The remaining notes are on the crystal's structure and ground state.", "The crystal lies 36 meV per atom above another structure of this formula, one from Alexandria in space group P4_2/mnm."]}, "run_times": {"this_property": ["r²SCAN single point with electric field gradients, 2 runs (7 atoms): 13 s (1,188 k-points) and 14 s (2,560 k-points) on 16 vCPUs (AMD EPYC)."]}}